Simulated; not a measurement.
{"formula": "MgZnTe2", "space_group": "I-42d", "property": "effective masses", "method": {"name": "r²SCAN+rVV10 without spin–orbit coupling or phonons, as the bare bands' conductivity masses, averaged over each edge's carriers at 300 K", "program": "The DFT code and BoltzTraP2 26.3.1", "known_error": "In our tests against HSE06 with spin–orbit coupling, r²SCAN's mean masses were 8% off for the electrons of 12 semiconductors and 13% off for the holes of nine, which were mostly too light."}, "notes": ["A carrier's mass is the harmonic mean over directions.", "The distance to the next band is the least at one k-point, among the states within 0.1 eV of the edge.", "Spin–orbit coupling on its heavy atoms can change the masses markedly.", "The remaining notes are on the crystal's structure and ground state.", "The gap in r²SCAN+rVV10 is typically 20 to 30% too narrow, by our tests.", "With spin–orbit coupling a gap in r²SCAN+rVV10 is usually too narrow, so it needn't be nearer the real one than the gap without."], "structure": {"cell": {"a": 6.288, "c": 12.424}, "sites": [["Mg", "4a", 0, 0, 0], ["Zn", "4b", 0, 0, 0.5], ["Te", "8d", 0.2686, 0.25, 0.125]], "relaxed_in": "r²SCAN+rVV10", "starting_structure": "a calculated one from the Alexandria database"}, "values": {"electron_mass_mₑ": 0.17, "electron_masses_by_direction_mₑ": {"in the ab plane": 0.17, "along c": 0.17}, "electron_density_of_states_mass_mₑ": 0.16, "effective_density_of_conduction_states_at_300_K_per_cm3": 1.7e+18, "conduction_bottom_at": "Γ", "distance_to_the_next_conduction_band_eV": 0.28, "hole_mass_mₑ": 0.69, "hole_masses_by_direction_mₑ": {"in the ab plane": 0.7, "along c": 0.68}, "hole_density_of_states_mass_mₑ": 1.7, "effective_density_of_valence_states_at_300_K_per_cm3": 5.5e+19, "valence_top_at": "Γ", "distance_to_the_next_valence_band_eV": 0.0}, "ground_state": {"method": "r²SCAN+rVV10", "program": "dft", "energy_above_hull_meV_per_atom": 16, "magnetic_order": "none"}, "run_times": {"this_property": ["r²SCAN+rVV10 single point with band energies (8 atoms, 36 k-points, bands at 27 k-points): 19 s on 4 vCPUs (AMD EPYC).", "r²SCAN+rVV10 single point with band energies, 5 runs (8 atoms, 36 k-points): from 14 s (bands at 143 k-points) to 28 s (bands at 320 k-points) on 16 vCPUs (AMD EPYC), summing to 1.9 min.", "BoltzTraP2, band interpolation and Boltzmann transport (8 atoms, 5 bands, 640 irreducible k-points): 12 s on 4 vCPUs (AMD EPYC).", "Together these used 32 vCPU-minutes."]}}